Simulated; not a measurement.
{"formula": "Zr2NiPt", "space_group": "Amm2", "property": "Bader charges", "method": {"name": "r²SCAN, with Bader's analysis of the density", "program": "our DFT code", "known_error": "In our tests on over 100 crystals, our DFT code's and VASP's mean charges of an element differed by 0.01 e in the median, and by about 0.3 e at most, in perchlorates, where our DFT code's match a calculation with all the electrons."}, "notes": ["Sites are numbered by element in the order of the structure's list, and are given only where an element's atoms differ by 0.05 e or more.", "A Bader charge is not an oxidation state: in a salt it's usually smaller, and in an alloy it also counts how the atoms share the space.", "Our own script averages the atoms' charges, and gives any maximum of the density on a bond between two like atoms of a non-metal or metalloid to those atoms.", "Electrons between the atoms, as in an electride, count as an atom's unless the density has a maximum there.", "The values leave out spin–orbit coupling."], "structure": {"cell": {"a": 4.155, "b": 3.394, "c": 10.197}, "sites": [["Zr", "2a", 0, 0, 0], ["Zr", "2b", 0.5, 0, 0.2821], ["Ni", "2a", 0, 0, 0.7346], ["Pt", "2b", 0.5, 0, 0.5591]], "relaxed_in": "r²SCAN", "starting_structure": "a calculated one from the Open Quantum Materials Database"}, "values": {"mean_charges_e": {"Zr": 1.63, "Ni": -1.26, "Pt": -2.0}, "charges_of_unlike_sites_e": {"Zr1": 1.66, "Zr2": 1.6}, "mean_basin_volumes_Å3": {"Zr": 14.1, "Ni": 18.9, "Pt": 24.8}}, "ground_state": {"method": "r²SCAN", "program": "our DFT code", "energy_above_hull_meV_per_atom": 14, "magnetic_order": "none"}, "notes_on_the_results": {"notes": ["The remaining notes are on the crystal's structure and ground state.", "Another structure of this formula, one from Alexandria in space group P2_1/m, lies 11 meV per atom below the crystal."]}, "run_times": {"this_property": ["Our DFT code, r²SCAN single point with Bader charges (4 atoms, 3,000 k-points): 43 s on 4 vCPUs (AMD EPYC)."]}}